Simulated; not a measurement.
{"formula": "Cm(HF)(BF4)2F", "space_group": "P2_1/m", "property": "relaxed structure and formation energy", "method": {"name": "r²SCAN", "program": "dft", "known_error": "On compounds of Pa to Cm in our tests, with or without rVV10, it missed over 50 measured formation enthalpies by 0.07 to 0.08 eV per atom and 147 volumes by 2.2% on average."}, "notes": ["DFT took every step of the relaxation. No distortion of lower symmetry was looked for, except any that an order of spins or orbitals brings, so the crystal may be unstable against one.", "The values with spin–orbit coupling rest on a further run, with no atom moved and the spins started along c. All the others leave it out. With Pa to Cm we haven't tested the coupling's effect on the formation energy against measurement, and it can differ much between functionals and between programs.", "The hull is built from a list of measured and predicted phases of these elements, in the same method. Most of those were relaxed by a learned potential and then loosely by DFT, which in a few left the potential's cell as it was.", "In our tests the cohesive energies of Th to Cm missed by up to 1 eV per atom.", "The density takes Cm's mass number as 247.", "A label such as B1 counts that element's sites, in the structure's order.", "Our list of phases has no other structure of this formula, so none was compared.", "Nearly all the compounds of Cm from which the hull is built are copies of like elements' compounds, so a missing competing phase is likelier than usual.", "Curium has no stable isotope, so this crystal is radioactive.", "The gap of a halide in r²SCAN is typically 25 to 35% too narrow, by our tests.", "With spin–orbit coupling a gap in r²SCAN is usually too narrow, so it needn't be nearer the real one than the gap without.", "r²SCAN can choose the wrong magnetic order, or give one to a crystal that really has none."], "values": {"formation_energy_eV_per_atom": -3.219, "energy_above_hull_meV_per_atom": 0, "cohesive_energy_eV_per_atom": 5.17, "band_gap_eV": 5.03, "gap_is_direct": true, "least_direct_gap_eV": 5.03, "density_g_per_cm3": 4.54, "volume_Å3_per_atom": 12.0, "magnetic_order": "antiferromagnetic", "kind_of_order_is_decided_in_this_method": true, "net_moment_μB_per_formula_unit": 0.0, "formation_energy_with_spin_orbit_eV_per_atom": -3.21, "band_gap_with_spin_orbit_eV": 3.98, "dimensions_of_bonding": 3, "is_polar": false, "nearest_neighbours_Å": {"H–F": 0.96, "B–F": 1.36, "Cm–F": 2.24}, "neighbours": {"Cm": "9 F at 2.24 to 2.52 Å", "B1 and B2": "4 F at 1.36 to 1.42 Å", "H": "1 F at 0.96 Å, facing 1 F at 1.49 Å (F–H···F 176°)", "F1": "2 Cm at 2.24 Å (180° apart)", "F2, F4, F7 and F8": "1 B at 1.40 to 1.42 Å and 1 Cm at 2.44 to 2.52 Å", "F3 and F5": "1 B at 1.36 to 1.39 Å", "F6": "1 H at 0.96 Å and 1 Cm at 2.47 Å"}, "lowest_mixture_of_other_formulas": [{"formula": "Cm(BF4)3", "space_group": "P6_3/m", "share_of_atoms": 0.762, "formation_energy_eV_per_atom": -3.369, "structure_is_by_analogy": true}, {"formula": "HF", "space_group": "Cmc2_1", "share_of_atoms": 0.143, "formation_energy_eV_per_atom": -1.647, "structure_is_from": "our own calculations"}, {"formula": "CmF3", "space_group": "Pnma", "share_of_atoms": 0.095, "formation_energy_eV_per_atom": -4.27, "structure_is_by_analogy": true}], "energy_above_that_mixture_meV_per_atom": -11}, "structure": {"cell": {"a": 7.118, "b": 5.868, "c": 8.723, "beta": 112.77}, "sites": [["Cm", "2e", 0.2333, 0.25, 0.157], ["B", "2e", 0.422, 0.25, 0.8111], ["B", "2e", 0.7402, 0.25, 0.549], ["H", "2e", 0.9426, 0.25, 0.3592], ["F", "2a", 0, 0, 0], ["F", "2e", 0.2778, 0.25, 0.8861], ["F", "2e", 0.3313, 0.25, 0.6428], ["F", "2e", 0.5739, 0.25, 0.3966], ["F", "2e", 0.9208, 0.25, 0.5221], ["F", "2e", 0.9465, 0.25, 0.25], ["F", "4f", 0.266, 0.5556, 0.3594], ["F", "4f", 0.4515, 0.5554, 0.1309]], "relaxed_in": "r²SCAN", "before_relaxation": {"source": "a guess, made by putting other elements into another crystal's structure, with its cell estimated from like compounds, by learned potentials and a fit to DFT's volumes", "space_group": "P2_1/m", "cell": {"a": 7.07, "b": 5.868, "c": 8.801, "beta": 112.63}, "sites": [["Cm", "2e", 0.2301, 0.25, 0.158], ["B", "2e", 0.4216, 0.25, 0.8128], ["B", "2e", 0.7358, 0.25, 0.5466], ["H", "2e", 0.9371, 0.25, 0.3585], ["F", "2a", 0, 0, 0], ["F", "2e", 0.2867, 0.25, 0.8964], ["F", "2e", 0.319, 0.25, 0.648], ["F", "2e", 0.5648, 0.25, 0.3988], ["F", "2e", 0.9127, 0.25, 0.5123], ["F", "2e", 0.9513, 0.25, 0.253], ["F", "4f", 0.2644, 0.5566, 0.3607], ["F", "4f", 0.4505, 0.5554, 0.1353]]}}, "notes_on_the_results": {"notes": ["Through its 9 F, Cm shares corners with 2 Cm and 6 B. Through its 4 F, each B shares corners with 3 Cm.", "The formation energy is relative to antiferromagnetic distorted double hcp Cm, α-rhombohedral B, H₂ molecules and F₂ molecules.", "The relaxed crystal is itself among the listed phases, one built by analogy with a form of NdB₂HF₁₀.", "The band gap is direct, at a point near k = (0, 0.25, 0). The conduction bands are as low at the zone-boundary point k = (0.5, 0, 0), to within 0.01 eV. Here k is in the reciprocal axes of the conventional cell."]}, "run_times": {"relaxation_and_ground_state": ["r²SCAN single point, 11 runs (spin-polarised): from 9 s (56 atoms, 12 k-points, light settings) to 95 s (28 atoms, 144 k-points) on 16 vCPUs, summing to 5.9 min.", "r²SCAN single point, 4 runs (28 atoms, 24 k-points, spin-polarised, light settings): 62 to 69 s each on 4 vCPUs (Intel Xeon), summing to 4.3 min.", "r²SCAN relaxation (28 atoms, 30 k-points, spin-polarised, 10 steps): 2.2 min on 16 vCPUs (Intel Xeon).", "r²SCAN single point with band energies, 3 runs (28 atoms, spin-polarised): from 47 s (24 k-points, bands at 16 k-points) to 2.6 min (144 k-points, bands at 77 k-points) on 16 vCPUs (Intel Xeon), summing to 5.6 min.", "r²SCAN+SOC single point with band energies, 2 runs (28 atoms, 24 k-points): 3.1 min (bands at 16 k-points) and 38 min (with a search for the band edges over many further k-points) on 16 vCPUs (Intel Xeon).", "Together these used 15 vCPU-hours."]}}